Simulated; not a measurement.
{"formula": "Ca2ZrRh3", "space_group": "Cmmm", "property": "plasma frequency and Fermi velocity", "method": {"name": "r²SCAN", "program": "The DFT code and BoltzTraP2 26.3.1", "known_error": "In our tests on 28 metals, its plasma frequencies missed the measured ones by 13% in the median and were mostly too high, most of all in the magnets Fe and FeSn, at 1.7 and 2.6 times the measured."}, "notes": ["BoltzTraP2 interpolated the bands from 2800 irreducible k-points. The sums over the Fermi surface are at 300 K, without spin–orbit coupling. The plasma frequency is Drude's, unscreened. All electrons are taken to have one mean free path λ, which isn't calculated. Correlations that make electrons heavier are left out."], "structure": {"cell": {"a": 4.719, "b": 14.085, "c": 6.835}, "sites": [["Ca", "2a", 0, 0, 0], ["Ca", "2d", 0, 0, 0.5], ["Ca", "4i", 0, 0.3343, 0], ["Zr", "4j", 0, 0.3352, 0.5], ["Rh", "4l", 0, 0.5, 0.2719], ["Rh", "8n", 0, 0.1742, 0.2793]], "relaxed_in": "r²SCAN", "starting_structure": "a calculated one from the Alexandria database"}, "values": {"plasma_frequency_eV": 4.96, "rms_fermi_velocity_1e5_m_per_s": 6.75, "resistivity_times_mean_free_path_1e-16_ohm_m2": 14.1, "lowest_plasma_frequency_eV": 4.84, "highest_plasma_frequency_eV": 5.05, "resistivity_times_mean_free_path_along_best_axis_1e-16_ohm_m2": 13.3, "resistivity_times_mean_free_path_along_worst_axis_1e-16_ohm_m2": 15.2}, "ground_state": {"method": "r²SCAN", "program": "dft", "energy_above_hull_meV_per_atom": 32, "magnetic_order": "none"}, "notes_on_the_results": {"notes": ["The plasma frequency is 5.05 eV along a, 5.00 along b and 4.84 along c, with a root mean square of 4.96. On their own k-mesh, these sums have 0.39 states per eV and atom at the Fermi level.", "The resistivity times λ is 13.3 × 10⁻¹⁶ Ω m² along a, 13.8 along b and 15.2 along c, with a harmonic mean of 14.1."]}, "run_times": {"this_property": ["r²SCAN single point with band energies, 12 runs (12 atoms, 192 k-points): from 15 s (bands at 70 k-points) to 42 s (bands at 933 k-points) on 16 vCPUs (AMD EPYC), summing to 5.2 min.", "BoltzTraP2, band interpolation and Boltzmann transport, 5 runs (12 atoms, 9 bands): from 6 s (70 irreducible k-points) to 56 s (2,800 irreducible k-points) on 4 vCPUs (AMD EPYC), summing to 86 s.", "Together these used 89 vCPU-minutes."]}}